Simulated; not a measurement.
{"formula": "Hf3Mn2Rh", "space_group": "P4/mmm", "property": "Bader charges", "method": {"name": "r²SCAN, with Bader's analysis of the density", "program": "our DFT code", "known_error": "In our tests on over 100 crystals, our DFT code's and VASP's mean charges of an element differed by 0.01 e in the median, and by about 0.3 e at most, in perchlorates, where our DFT code's match a calculation with all the electrons."}, "notes": ["Sites are numbered by element in the order of the structure's list, and are given only where an element's atoms differ by 0.05 e or more.", "A Bader charge is not an oxidation state: in a salt it's usually smaller, and in an alloy it also counts how the atoms share the space.", "Our own script averages the atoms' charges, and gives any maximum of the density on a bond between two like atoms of a non-metal or metalloid to those atoms.", "Electrons between the atoms, as in an electride, count as an atom's unless the density has a maximum there.", "The values leave out spin–orbit coupling.", "The remaining notes are on the crystal's structure and ground state.", "r²SCAN can give a metal moments that are too large, or that the real one lacks, and can choose the wrong order."], "caution": "The crystal's structure or ground state is in some doubt; see the notes after the results.", "values": {"mean_charges_e": {"Hf": 1.28, "Mn": -1.15, "Rh": -1.54}, "charges_of_unlike_sites_e": {"Hf1": 1.2, "Hf2": 1.32}, "mean_basin_volumes_Å3": {"Hf": 13.9, "Mn": 17.1, "Rh": 20.7}}, "structure": {"cell": {"a": 3.18, "c": 9.552}, "sites": [["Hf", "1a", 0, 0, 0], ["Hf", "2g", 0, 0, 0.3238], ["Mn", "2h", 0.5, 0.5, 0.1678], ["Rh", "1d", 0.5, 0.5, 0.5]], "relaxed_in": "r²SCAN", "starting_structure": "a calculated one from the Alexandria database"}, "ground_state": {"method": "r²SCAN", "program": "our DFT code", "energy_above_hull_meV_per_atom": 77, "magnetic_order": "ferromagnetic", "kind_of_order_is_decided_in_this_method": false}, "notes_on_the_results": {"notes": ["The remaining notes are on the crystal's structure and ground state.", "The magnetic order is undecided, since the lowest states are too close to rank with confidence."]}, "run_times": {"this_property": ["Our DFT code, r²SCAN single point with Bader charges (6 atoms, 1,024 k-points, spin-polarised): 1.9 min on 4 vCPUs (AMD EPYC)."]}}